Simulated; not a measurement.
{"formula": "CuAsO3", "space_group": "R-3", "property": "surface energy and work function", "of": {"face": "(2 -1 -1 9)", "termination": "O, with Cu2As2O4 at 0.17 Å beneath it as cut"}, "method": {"name": "r²SCAN on a slab", "program": "dft", "known_error": "In our r²SCAN tests, work functions were 0.2 eV too low on average and up to 0.7 (37 faces of 16 crystals), and five elements' mean surface energies within 21% of measurement; compounds' are untested."}, "notes": ["The surface stress is rough: in our test on one face of a metal, it went from 0.8 to 1.9 N/m with the mesh and the thickness.", "The cut breaks 10.4 As–O (1.86 to 1.88 Å) and 2.6 Cu–O (2.01 Å) bonds per nm², besides 10.4 Cu–O (2.64 Å) contacts, for the two new faces together.", "The slab is bare and stoichiometric. A learned potential (PET-OMat) chose its cut and starting positions, from which r²SCAN relaxed it. A reconstruction may have been missed, and no other thickness was tried.", "The remaining notes are on the crystal's structure and ground state.", "r²SCAN binds monovalent Cu in oxides too weakly against divalent Cu and the metal, by about 0.1 eV for each Cu atom in our test against measurement. So it makes Cu₂O unstable against CuO and Cu, though the real one is stable.", "r²SCAN puts Cu's and Ag's filled d levels too high, so such a compound's gap is typically 0.8 to 1.5 eV too narrow, and can close."], "caution": "Some of these results are doubtful; see the notes after them.", "values": {"surface_energy_J_per_m2": 0.22, "work_function_eV": 5.57, "tensile_surface_stress_averaged_over_directions_N_per_m": 0.0, "outer_atoms_move_out_from_slab_middle_A": {"O": -0.45}}, "structure": {"cell": {"a": 4.955, "c": 14.847}, "sites": [["Cu", "6c", 0, 0, 0.1187], ["As", "6c", 0, 0, 0.3359], ["O", "18f", 0.0039, 0.3807, 0.93]], "relaxed_in": "r²SCAN", "starting_structure": "a calculated one from the Open Quantum Materials Database", "slab": {"atoms": 80, "thickness_A": 11.0, "surface_cell": {"a": 8.58, "b": 9.04, "gamma": 99.1}}}, "ground_state": {"method": "r²SCAN", "program": "dft", "energy_above_hull_meV_per_atom": 141, "magnetic_order": "none"}, "notes_on_the_results": {"notes": ["Relaxing forms new As–O bonds of 1.76 Å in place of severed ones.", "It moves O atoms by up to 1.5 Å, so the values are of a face that has rearranged, and may no longer end as it was cut.", "The atoms of so soft a crystal can stay where the learned potential left them, with forces under the limit, so the outer atoms' moves are unsure.", "Another cut of this face gives 0.31 J/m².", "The remaining notes are on the crystal's structure and ground state.", "Learned potentials relaxed some other structures of this formula and put them higher, and DFT didn't calculate them, so one may still be lower."]}, "run_times": {"this_property": ["The learned potential PET-OMat, first guess at the structure, which DFT may not use (10 atoms): 8 s on 4 vCPUs (Intel Xeon).", "The learned potential PET-OMat, screening and relaxations of candidate slabs, 3 runs (at most 112 atoms): from 1.9 min (1 face) to 11 min (14 faces) on 16 vCPUs, summing to 16 min.", "r²SCAN relaxation in a fixed cell, 5 runs (cell with vacuum): from 19 s (30 atoms, 64 k-points, 6 steps) to 4.6 min (80 atoms, 20 k-points, 13 steps) on 16 vCPUs (AMD EPYC), summing to 11 min.", "r²SCAN single point, 8 runs: from 14 s (30 atoms, 121 k-points, cell with vacuum) to 2.6 min (80 atoms, 42 k-points, cell with vacuum) on 16 vCPUs (AMD EPYC), summing to 9.6 min.", "Together these used 9.8 vCPU-hours.", "These runs were for 5 cuts of its faces together."]}}